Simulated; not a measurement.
{"formula": "Pd3B", "space_group": "Imm2", "property": "relaxed structure and formation energy", "method": {"name": "r²SCAN", "program": "dft", "known_error": "On alloys and other crystals with few anions or none in our tests, it missed measured formation enthalpies by 0.05 eV per atom and volumes by 1.5% on average. Its competing phases and elements may have used any of our builds. Put on one zero, their energies agreed within 0.13 meV per atom in nine of ten, but about one magnetic run in fifty ended in another state."}, "notes": ["A learned potential took the relaxation's first steps, and DFT finished it. No distortion of lower symmetry was looked for, except any that an order of spins or orbitals brings, so the crystal may be unstable against one.", "The hull is built from a list of measured and predicted phases of these elements, in the same method. Most of those were relaxed by a learned potential and then loosely by DFT, which in a few left the potential's cell as it was.", "In our tests the cohesive energies of 22 transition metals missed by 0.4 eV per atom on average, and a compound carries its elements' errors in proportion.", "The states at the Fermi level are averaged over about 0.1 eV.", "A label such as Pd1 counts that element's sites, in the structure's order."], "structure": {"cell": {"a": 2.833, "b": 7.741, "c": 4.778}, "sites": [["Pd", "2a", 0, 0, 0], ["Pd", "4d", 0, 0.1813, 0.4999], ["B", "2b", 0, 0.5, 0.1677]], "relaxed_in": "r²SCAN", "before_relaxation": {"source": "a calculated one from the Alexandria database", "space_group": "Imm2", "cell": {"a": 2.847, "b": 7.818, "c": 4.831}, "sites": [["Pd", "2a", 0, 0, 0], ["Pd", "4d", 0, 0.1815, 0.4991], ["B", "2b", 0, 0.5, 0.1683]]}}, "values": {"formation_energy_eV_per_atom": -0.223, "energy_above_hull_meV_per_atom": 43, "cohesive_energy_eV_per_atom": 4.85, "band_gap_eV": 0.0, "states_at_fermi_level_per_eV_per_atom": 0.3, "unenhanced_sommerfeld_coefficient_mJ_per_K2_per_mol_of_atoms": 0.72, "density_g_per_cm3": 10.46, "volume_Å3_per_atom": 13.1, "magnetic_order": "none", "dimensions_of_bonding": 3, "is_polar": true, "nearest_neighbours_Å": {"Pd–B": 2.13}, "neighbours": {"Pd1": "2 B at 2.13 Å (83° apart) and 10 Pd (4 at 2.77, 2 at 2.83 and 4 at 2.84 Å)", "Pd2": "2 B at 2.15 Å (82° apart) and 11 Pd at 2.77 to 2.97 Å", "B": "6 Pd (2 at 2.13 and 4 at 2.15 Å) [BPd₆ trigonal prism]"}, "lowest_mixture_of_other_formulas": [{"formula": "Pd4B", "space_group": "C2/c", "share_of_atoms": 0.625, "formation_energy_eV_per_atom": -0.246, "structure_is_from": "Alexandria"}, {"formula": "Pd2B", "space_group": "Pnnm", "share_of_atoms": 0.375, "formation_energy_eV_per_atom": -0.277, "structure_is_from": "the Materials Project"}], "energy_above_that_mixture_meV_per_atom": 34}, "measured": ["Measured on Pd3B (Pnma): band gap 0 eV (metallic, no gap).", "Measured on Pd3B (Pnma): density 10.925 g/cm³ (X-ray).", "Measured on BPd3 (Pnma): volume 12.49 Å³/atom (diffraction)."], "notes_on_the_results": {"notes": ["The formation energy is relative to fcc Pd (ferromagnetic in r²SCAN, unlike the real metal; the moments lower that metal by about 10 meV per Pd atom) and α-rhombohedral B.", "The crystal lies 43 meV per atom above another structure of this formula, a measured one (COD 1511295) in space group Pnma. That structure has a formation energy of −0.266 eV per atom and 12.7 Å³ per atom, and is listed with 16 atoms in its primitive cell. On its own mesh of k-points, that structure's gap is zero in r²SCAN.", "No lower state came from starting with parallel spins."]}, "run_times": {"relaxation_and_ground_state": ["The learned potential PET-MAD, first guess at the structure, which DFT may not use (4 atoms): 14 s on 4 vCPUs (AMD EPYC).", "r²SCAN single point, 4 runs (4 atoms): from 7 s (192 k-points, spin-polarised) to 11 s (576 k-points, spin-polarised, light settings) on 4 vCPUs (AMD EPYC), summing to 37 s.", "r²SCAN relaxation (4 atoms, 720 k-points, 7 steps): 15 s on 4 vCPUs (AMD EPYC).", "r²SCAN relaxation (4 atoms, 4,608 k-points, 7 steps): 22 s on 16 vCPUs (AMD EPYC).", "r²SCAN single point with band energies (4 atoms, 864 k-points, bands at 677 k-points): 26 s on 4 vCPUs (AMD EPYC).", "Together these used 12 vCPU-minutes."]}}